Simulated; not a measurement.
{"formula": "FeSi4As4", "space_group": "P1", "property": "point defect", "of": {"defect": "interstitial H"}, "method": {"name": "r²SCAN supercell at one k-point, searched from several starting structures in PBEsol, corrected for its size, and set against HSE06's band edges", "program": "VASP 6.6.1, with our DFT code for the band edges and the permittivity, and pydefect 0.10.1 for the correction", "known_error": "Hydrogen's levels were 0.07 eV from measured ones on average in eight semiconductors; formation energies were 0.5 eV off for Schottky and Frenkel pairs, nearly all in halides, and a like calculation of neutral oxygen vacancies was 0.8 eV off."}, "notes": ["Charges from +1 to −1 were calculated, in a supercell of 54 atoms whose images lie 9.8 Å apart. There, at one mean-value k-point, away from Γ, VASP relaxed 14 defect structures with PBEsol, and then, with r²SCAN, the best at each charge that the defect held. A relaxation stops, often at its first step in the second functional, once it is predicted to gain under 4 meV more in the first or 8 meV in the second, and that gain is counted. One that runs out of steps may have up to 50 meV left. The size correction (after Kumagai and Oba) uses a static permittivity of 18 to 21 by axis.", "H₂ is taken as no richer than at 1000 K and 1 bar, and all else is at 0 K.", "Only its likeliest places were calculated, so a lower one may have been missed. Only the nearest neighbours are listed, so longer bonds may be left out. HSE06 may make the gap of a non-magnetic compound of Fe far too wide, as it does pyrite's by over 1 eV, so levels may lie nearer one edge or both than is given. The edges' error also passes into the formation energies of charged states, and of those with a shallow or localised carrier.", "The remaining notes are on the crystal's structure and ground state.", "r²SCAN puts the magnetic metals Cr, Fe and Co too low in energy beside many of their compounds, so one that has been made can seem unstable, most of all where that element is among its competing phases.", "The gap in r²SCAN is typically 20 to 30% too narrow, by our tests."], "structure": {"cell": {"a": 5.073, "b": 5.781, "c": 6.3, "alpha": 85.16, "beta": 68.42, "gamma": 70.17}, "sites": [["Fe", "1a", 0, 0, 0], ["Si", "1a", 0.2402, 0.3536, 0.4351], ["Si", "1a", 0.3345, 0.6206, 0.8926], ["Si", "1a", 0.6936, 0.7943, 0.2132], ["Si", "1a", 0.8551, 0.98, 0.7082], ["As", "1a", 0.1617, 0.0223, 0.3142], ["As", "1a", 0.3335, 0.2321, 0.7744], ["As", "1a", 0.6372, 0.4163, 0.1194], ["As", "1a", 0.7621, 0.6573, 0.5694]], "relaxed_in": "r²SCAN", "starting_structure": "a calculated one from the Alexandria database"}, "values": {"host_band_gap_eV": 1.75, "stable_charges": [1, -1], "transition_levels": [{"charges": "+1/-1", "above_valence_band_eV": 1.46, "below_conduction_band_eV": 0.29}], "formation_energy_with_fermi_level_at_valence_band_top_eV": {"+1": 0.08, "-1": 2.99}, "formation_energy_with_fermi_level_in_mid_gap_eV": 0.95, "growth_for_these_energies": {"favours_the_defect": "most", "chemical_potentials_from_elements_at_0_K_eV": {"H": -0.71}, "in_equilibrium_with": ["H₂ gas at 1000 K and 1 bar"]}}, "ground_state": {"method": "r²SCAN", "program": "our DFT code", "energy_above_hull_meV_per_atom": 82, "magnetic_order": "none"}, "notes_on_the_results": {"notes": ["Aligned by the mean electrostatic potential, HSE06's valence-band top lies 0.50 eV below r²SCAN's, and its conduction-band bottom 0.06 eV above r²SCAN's, whose gap is 1.18 eV with the supercell's settings. Unless it is said below, a deep level stays put while those edges move, so its depth changes by that edge's shift.", "The level (+1/−1) takes more than one electron at once (negative U), and there the charge 0 lies 0.26 eV higher by a hydrogen-like estimate.", "At a charge of +1, it has 1 Fe at 1.49 Å. At a charge of −1, it has 1 Si at 1.58 Å."]}, "run_times": {"this_property": ["Our DFT code, r²SCAN single point (9 atoms, 75 k-points): 14 s on 4 vCPUs (AMD EPYC).", "Our DFT code, HSE06 single point with band energies (9 atoms, 120 k-points, bands at 8 k-points): 4.3 min on 16 vCPUs (AMD EPYC).", "Our DFT code, r²SCAN single point with band energies (9 atoms, 150 k-points, bands at 4 k-points): 14 s on 4 vCPUs (AMD EPYC).", "Our DFT code, r²SCAN DFPT Γ-point phonons, permittivity and Born charges with their ground state (9 atoms, 150 k-points, further k-points of its own for the field's response): 55 s on 16 vCPUs (AMD EPYC).", "pydefect, finite-size charge corrections, 14 runs: 2 to 3 s each on 4 vCPUs (AMD EPYC), summing to 29 s.", "Its runs, timed or not, include those on the perfect crystal, and any on an element, but not those behind its hull of competing phases."]}}